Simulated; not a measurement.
{"formula": "FeIr6Zn", "space_group": "P4/mmm", "property": "altermagnetism and spin splitting", "method": {"name": "r²SCAN", "program": "dft", "known_error": "Its classing of a given order agreed with a second analysis for all 137 antiferromagnets in our tests, so it is as sure as the calculated order and structure."}, "notes": ["In the calculated order, spins are opposed in half of the Fe–Fe pairs at 3.82 Å and in all at 5.40 Å. The real crystal's pattern can be another.", "The values leave out spin–orbit coupling.", "The remaining notes are on the crystal's structure and ground state.", "r²SCAN puts the magnetic metals Cr, Fe and Co too low in energy beside many of their compounds, so one that has been made can seem unstable, most of all where that element is among its competing phases.", "r²SCAN can give a metal moments that are too large, or that the real one lacks, and can choose the wrong order."], "structure": {"cell": {"a": 3.821, "c": 7.631}, "sites": [["Fe", "1a", 0, 0, 0], ["Ir", "1c", 0.5, 0.5, 0], ["Ir", "1d", 0.5, 0.5, 0.5], ["Ir", "4i", 0, 0.5, 0.2458], ["Zn", "1b", 0, 0, 0.5]], "relaxed_in": "r²SCAN", "starting_structure": "a calculated one from the Alexandria database"}, "values": {"is_altermagnet": false, "largest_spin_moment_within_a_sphere_μB": 3.18}, "ground_state": {"method": "r²SCAN", "program": "dft", "energy_above_hull_meV_per_atom": 99, "magnetic_order": "antiferromagnetic"}, "notes_on_the_results": {"notes": ["It isn't an altermagnet, since a translation takes one spin's atoms to the other's, which makes the two spins' bands the same at every k-point. None of the orders that were searched is one."]}}